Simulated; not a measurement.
{"property": "how strain changes a hop's barrier", "host": "rhombohedral LaAlO3", "formula": "LaAlO3", "defect": "an interstitial Fe", "symbol": "Fe_i", "method": "Plane-wave PAW DFT, in a supercell of 160 sites with one k-point away from Γ, Gaussian smearing of 0.01 eV and no symmetry, at 0 K and without vibrations, dispersion or spin–orbit coupling. The starts are the lowest form and the highest saddle of the lowest path for long-range travel that a search with elastic bands had found in r²SCAN, without strain and with an older build. r²SCAN relaxed the atoms to 0.005 eV/Å without strain, and to 0.01 at each strain of the series. The saddle, to twice those forces, came from a minimum-mode search that tested its curvature and order once but not its ends, and was mostly followed by relaxations across that mode and our own Newton steps along it. HSE06 and PBEsol each moved the atoms again, without strain. Each method has its own lattice and elastic constants, and its cutoff's middle is 570 eV in r²SCAN, 510 eV in HSE06 and 510 eV in PBEsol. Each relaxed cell was searched for lower electronic states, with an open shell's net spin held. A strained one starts from the unstrained structure and magnetic order, so another form may come lower under strain. Dipoles come from the stress less the perfect supercell's, averaged over the defect's own symmetry. Charged formation energies have Kumagai and Oba's correction, with r²SCAN's static permittivity and its slope in the strain. Their dipoles take the band edge's own slope, in place of the program's estimated offset. A barrier is a plain difference of energies.", "known_error": "This kind missed its check against measurements. The main methods missed five measured migration volumes, all small, by 93% of their mean size on average. Only one was in a host with a gap, germanium, where r²SCAN has the right sign but over twice the size. No saddle's anisotropy was checked. A migration volume can depend on the supercell's size, mostly in oxides and Ge. In r²SCAN a larger supercell changed 13 of 77 migration volumes by over 10% and 0.5 Å³, with a median of 19% among those. Ten of them were among the 32 in oxides, and two among the five in Ge.", "definitions": "Strain and stress are positive in tension. The conventional cell's a lies along x and its b in the plane of x and y, and tensors are listed as xx, yy, zz, yz, xz and xy. The elastic dipole is minus the formation energy's slope in the strain, with the atoms' chemical potentials fixed. The relaxation volume is that energy's slope in the pressure, where 1 Å³ is 6.24 meV/GPa. It's the crystal's change of volume at a fixed number of sites. An atom's listed neighbours are only its nearest, and may leave out bonds that are over about a tenth longer. A charged defect's values depend on where its electrons go, and have the Fermi level tied to the valence band's top unless they name the conduction band. Where a strain splits either edge, dipoles and slopes take its mean. The barrier is the saddle's energy over the lowest form's, which needn't lie beside it, and leaves out the defect's formation. The migration dipole is the saddle's less the mean over the lowest form's orientations, and a positive migration volume means that pressure raises the barrier. Under biaxial strain the crystal is a film on the named plane with a free face, and under uniaxial stress a bar along the named direction with free sides, both by linear elasticity. Slopes are for the printed orientation under each equivalent plane or direction. The series takes at each sign the one that lowers the energy most, as if the defect could turn, and does so for the form and the saddle separately, so it gives the easiest copy of this hop, which needn't be enough for long-range travel. The barrier's slopes hold only while a strain splits the lowest form's orientations by less than kT.", "notes": ["This host's stress is far from linear in a strain of 1%, so its elastic constants, and the volumes and slopes that rest on them, are rough.", "Another path's top lay within 0.15 eV of this saddle, and could come lower under strain.", "This charge needn't be the stable one at a given Fermi level.", "Without strain, one such path runs only along one line, or any equivalent one, and the search found none as low that spreads further.", "All the methods share a supercell and k-point that needn't have the host's symmetry. Where an unpaired electron has nearly equal orbitals to choose from, that can pick one or turn the dipole.", "The series has no value for the lowest form at a biaxial strain of -2%, a biaxial strain of -1% and a uniaxial strain of -1%, since the whole supercell distorted, so the strained host may not be stable around it.", "At a uniaxial strain of +1% in r²SCAN, the saddle may have changed its form, as its energy is 16 meV higher than the stresses account for.", "At some strains the program doubted the state or energy of the saddle (changed_orbitals).", "The series has no value for the saddle at a biaxial strain of -2%, since the whole supercell distorted, so the strained host may not be stable around it."], "host_crystal": {"space_group": "R-3c", "a_b_c_Å": {"r²SCAN": [5.369, 5.369, 13.111], "HSE06": [5.359, 5.359, 13.07], "PBEsol": [5.354, 5.354, 13.05]}, "volume_per_atom_Å3": {"r²SCAN": 10.91, "HSE06": 10.83, "PBEsol": 10.8}, "bulk_modulus_GPa": {"r²SCAN": 200, "HSE06": 200, "PBEsol": 195}, "elastic_constants_in_r²SCAN_GPa": {"C11": 335, "C12": 164, "C13": 95, "C14": 47, "C24": -47, "C33": 427, "C44": 114, "C56": 47, "C66": 86}, "band_gap_eV": {"r²SCAN": 4.39, "HSE06": 5.46, "PBEsol": 3.94}, "gap_under_pressure_meV_per_GPa": {"r²SCAN": -5.9, "HSE06": -9.1, "PBEsol": -7.3}}, "lowest_form": {"charge": 3, "net_spin_μB": 3, "structure_in_r²SCAN": {"point_group_within_0.04_Å": "-1", "in_words": "One Fe lies between the sites, with 4 O at 1.79 Å, 2 La at 2.51 Å and 4 Al at 2.75 to 2.76 Å. The host's other largest moves are La by 0.62 Å and La by 0.62 Å. The largest moments, in μB, are 2.37 on Fe, 0.13 on O, 0.13 on O and 0.13 on O.", "nearest_atoms_Å": ["Fe 0.00 0.00 0.00", "O 1.35 0.68 -0.96", "O 0.08 1.41 1.10", "O -1.35 -0.68 0.96", "O -0.08 -1.41 -1.10", "La -1.76 1.06 -1.44", "La 1.76 -1.06 1.44", "Al -1.37 -2.39 0.00", "Al 1.38 -0.80 -2.24", "Al -1.38 0.80 2.24", "Al 1.37 2.39 0.00"]}, "Bader_charges_and_volumes_in_r²SCAN": "Fe +1.40 e and 7.3 Å³; the perfect host's Al +2.60 e and 3.0 Å³; the perfect host's La +2.14 e and 16.6 Å³; the perfect host's O -1.58 e and 11.6 Å³", "elastic_dipole_eV": {"r²SCAN": [24.7, 20.5, 28.4, -5.6, 9.7, -4.0], "HSE06": [24.3, 21.1, 30.1, -5.8, 10.4, -3.3], "PBEsol": [21.1, 20.4, 29.2, -4.7, 8.2, -1.6]}, "relaxation_volume_Å3": {"r²SCAN": 19.6, "HSE06": 20.1, "PBEsol": 19.2}, "relaxation_volume_with_the_Fermi_level_at_the_conduction_band_Å3": {"r²SCAN": 16.7, "HSE06": 15.7, "PBEsol": 15.7}}, "saddle": {"charge": 3, "net_spin_μB": 3, "structure_in_r²SCAN": {"point_group_within_0.04_Å": "1", "in_words": "One Fe lies between the sites, with 4 O at 1.79 to 1.89 Å, 1 La at 2.31 Å and 2 Al at 2.38 to 2.53 Å. The host's other largest moves are La by 0.70 Å, O by 0.51 Å, O by 0.46 Å and O by 0.43 Å. The largest moments, in μB, are 2.33 on Fe, 0.15 on O and 0.14 on O.", "nearest_atoms_Å": ["Fe 0.00 0.00 0.00", "O 0.80 -1.50 -0.54", "O 1.48 1.04 -0.06", "O -1.65 -0.76 -0.28", "O -0.47 -0.15 1.82", "La -1.19 1.92 -0.46", "Al -0.86 -2.03 0.91", "Al 2.00 -0.29 -1.51"]}, "Bader_charges_and_volumes_in_r²SCAN": "Fe +1.37 e and 7.2 Å³", "elastic_dipole_eV": {"r²SCAN": [26.9, 39.6, 26.6, -3.6, 2.7, -15.2], "HSE06": [28.0, 39.3, 28.5, -3.5, 3.3, -15.6], "PBEsol": [24.1, 35.3, 27.0, -4.1, 3.0, -13.8]}, "relaxation_volume_Å3": {"r²SCAN": 24.9, "HSE06": 25.6, "PBEsol": 23.7}, "relaxation_volume_with_the_Fermi_level_at_the_conduction_band_Å3": {"r²SCAN": 22.1, "HSE06": 21.3, "PBEsol": 20.2}}, "hop": {"largest_moves_between_its_ends": "Fe by (-0.6, -0.5, -1.1) Å", "barrier_eV": {"r²SCAN": 2.28, "HSE06": 2.16, "PBEsol": 2.02}, "migration_dipole_eV": {"r²SCAN": [4.4, 17.1, -1.7, -3.6, 2.7, -15.2], "HSE06": [5.4, 16.7, -1.5, -3.5, 3.3, -15.6], "PBEsol": [3.4, 14.6, -2.1, -4.1, 3.0, -13.8]}, "migration_volume_Å3": {"r²SCAN": 5.4, "HSE06": 5.7, "PBEsol": 4.5}, "slopes_of_the_barrier": {"meV_per_%_of_biaxial_strain": {"(0 0 1)": {"r²SCAN": -222, "HSE06": -228, "PBEsol": -190}}, "meV_per_%_of_strain_under_uniaxial_stress": {"[1 0 0]": {"r²SCAN": 25, "HSE06": 16, "PBEsol": 34}, "[1 1 0]": {"r²SCAN": 132, "HSE06": 146, "PBEsol": 179}, "[0 1 0]": {"r²SCAN": -307, "HSE06": -312, "PBEsol": -287}}}, "classical_rates_with_an_assumed_prefactor_of_1e13_per_s": {"at_400_°C": {"log10_of_hops_per_s": {"r²SCAN": -4.1, "HSE06": -3.2, "PBEsol": -2.1}, "factor_at_1_GPa_of_pressure": {"r²SCAN": 0.56, "HSE06": 0.54, "PBEsol": 0.62}, "range_of_the_methods_in_decades": 2.0}}}, "agreement_of_the_methods": "Each of the defect's volumes and slopes has 3 methods. Of the 9 that aren't close to zero, they agree on every sign, and their range is a median 9% of the largest size.", "series_in_r²SCAN": {"hydrostatic_pressure": {"volume_change_%": [-1.5, 0.0, 1.5], "pressure_GPa": [3.11, 0.0, -2.89], "lowest_form": {"mean_distance_from_Fe_to_its_4_nearest_O_Å": [1.788, 1.792, 1.795]}, "saddle": {"mean_distance_from_Fe_to_its_4_nearest_O_Å": [1.827, 1.832, 1.837]}, "barrier_eV": [2.385, 2.282, 2.181]}, "biaxial_strain_on_(0 0 1)": {"strain_%": [-2.0, -1.0, 0.0, 1.0, 2.0], "stress_GPa": [-9.87, -4.75, 0.0, 4.41, 8.51], "volume_change_per_unit_strain": 1.56, "lowest_form": {"mean_distance_from_Fe_to_its_4_nearest_O_Å": [null, null, 1.792, 1.796, 1.8]}, "saddle": {"mean_distance_from_Fe_to_its_4_nearest_O_Å": [null, 1.837, 1.832, 1.829, 1.83]}, "barrier_eV": [null, null, 2.282, 2.061, 1.837]}, "uniaxial_stress_along_[1 0 0]_unless_another_is_named": {"strain_%": [-1.0, 0.0, 1.0], "stress_GPa": [-2.92, 0.0, 3.09], "volume_change_per_unit_strain": 0.35, "lowest_form": {"direction": [null, null, "[0 1 0]"], "mean_distance_from_Fe_to_its_4_nearest_O_Å": [null, 1.792, 1.791]}, "saddle": {"direction": ["[1 1 0]", null, "[0 1 0]"], "mean_distance_from_Fe_to_its_4_nearest_O_Å": [1.831, 1.832, 1.823]}, "barrier_eV": [null, 2.282, 2.085]}}, "run_times": ["r²SCAN relaxation and search for lower states of the perfect supercell, in the DFT code (160 atoms): 339 s on 8 vCPUs (AMD EPYC).", "r²SCAN relaxation and search for lower states, in the DFT code (161 atoms): 386 s on 8 vCPUs (AMD EPYC 9755).", "r²SCAN relaxations and searches for lower states under strain of the perfect supercell, in the DFT code, 4 runs (160 atoms): 477 to 950 s each on 8 vCPUs (AMD EPYC).", "r²SCAN relaxations and searches for lower states under strain, in the DFT code (161 atoms): 3,191 s on 8 vCPUs (AMD EPYC 9755).", "r²SCAN saddle search and search for lower states, in the DFT code (161 atoms): 2,581 s on 8 vCPUs (AMD EPYC 9755).", "r²SCAN saddle searches and searches for lower states under strain, in the DFT code (161 atoms): 7,490 s on 8 vCPUs (AMD EPYC 9755).", "HSE06 relaxation and search for lower states of the perfect supercell, in the DFT code (160 atoms): 37 s on one H200.", "HSE06 relaxation and search for lower states, in the DFT code (161 atoms): 45 s on one H100.", "HSE06 saddle search and search for lower states, in the DFT code (161 atoms): 85 s on one H100.", "PBEsol relaxation and search for lower states of the perfect supercell, in the DFT code (160 atoms): 165 s on 8 vCPUs (AMD EPYC).", "PBEsol relaxation and search for lower states, in the DFT code (161 atoms): 336 s on 8 vCPUs (AMD EPYC 9755).", "PBEsol saddle search and search for lower states, in the DFT code (161 atoms): 382 s on 8 vCPUs (AMD EPYC 9755)."]}